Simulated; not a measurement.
{"material": "amorphous SiO₂/largely crystalline HfO₂ with an oxide layer of 75% La and 25% Tl", "family": "dipole layers between amorphous silica and largely crystalline hafnia", "design": {"dopant": "Tl", "codopant": "La", "share": 75}, "added_cations_1e14_per_cm2": {"La": 5.44, "Tl": 1.81}, "method": "Learned potentials made this structure. NEP89 quenched the two films, and PET-MAD relaxed them, and then, with every mass set to 25 u, melted the middle of the stack at 5000 K, held it at 3200 K for 4.5 ps, cooled it to 1400 K in 9 ps and then to 100 K, and relaxed it. r²SCAN at 500 eV (PAW, Γ point, dipole correction) then relaxed it for up to 12 steps, towards 0.12 eV/Å. Atoms tagged 0 stayed where the potentials put them, and those tagged 2 moved as one body. The undoped stacks' and crystalline oxides' values were calculated beforehand in the DFT code, with the same PAW files. A threshold shift is the vacuum step of a blank, which is the same stack with a layer of HfO₂, less this stack's.", "check_against_measurements": "This method missed its check: for six elements, differences between mean shifts were 0.32 V off, where 0.25 was allowed and predicting no change gives 0.44. That supports a large change's direction, and not its size. The other quantities are unchecked. No measured shift was compared for Tl.", "limits": "There is no silicon channel, gate metal or fixed charge, and the layer was put at the interface by hand. The potentials have no explicit long-range electrostatics. PET-MAD's energies favour large dipoles more than r²SCAN's do, so it probably exaggerates differences between layers. The slab's free faces can set its gap. The melt's height is fixed by an assumed volume for each oxide, which the added thickness mostly repeats.", "note": "This is one small glass. Its step scatters from glass to glass by 0.6 to 1.2 V, depending on the layer, so only the mean of many is a prediction. A state's shares are as the DFT code divides it among the atoms, and another division would give other shares.", "zero_of_the_shifts": "The blank only adds HfO₂ to HfO₂, which should shift nothing, yet its vacuum step lies 0.26 ± 0.05 V from that of the stack with no layer, for an unknown cause. So the zero of these shifts is unsure by about that much, and those from the blank were mostly more negative than the measured ones.", "threshold_shift_of_all_cells_V": {"mean": -0.825, "standard_error": 0.069, "cells": 127, "mean_from_the_stack_with_no_layer": -0.556}, "r2SCAN": {"vacuum_step_hafnia_less_silica_eV": -0.767, "slab_gap_eV": 3.93, "highest_filled_state_shares": {"O": 0.94, "Si": 0.02, "Hf": 0.01, "La": 0.03, "Tl": 0.01}, "lowest_empty_state_shares": {"O": 0.4, "Si": 0.0, "Hf": 0.6, "La": 0.01, "Tl": 0.0}, "threshold_shift_V": -0.86, "largest_force_left_eV_per_angstrom": 0.086, "dopants": {"La": {"effective_coordination_number": 5.32, "oxygen_bond_angstrom": 2.423, "share_of_its_oxygens_on_Si": 0.46, "share_of_its_oxygens_on_Hf": 0.62}, "Tl": {"effective_coordination_number": 4.08, "oxygen_bond_angstrom": 2.7, "share_of_its_oxygens_on_Si": 0.9, "share_of_its_oxygens_on_Hf": 0.2}}, "Si_O_Si_bridges": 40, "oxygens_on_one_Si": 16, "O_O_bonds": 0}, "structure_from_the_learned_potentials": {"cell_angstrom": [10.5, 10.5, 30.0], "elements": "O O O Si O Si Si Si O O O O O O Si O Si Si O O O O O O Si O Si O O Si Si Si O Si O O O Si Si O O O O O O O O Si O O O Si O Si O O O O O O Si O Si O Si O Si O Si O Si O O O O O O O Hf O O O O O O Hf Hf Hf O Hf O Hf O O Hf O O O O O O O O O O Hf O O Hf O O O O Hf O Hf Hf O O O O Hf O Hf O O Hf O O O Hf Hf O O Hf Hf Hf Hf O Hf Hf O O Hf La Tl O O O O La O O O O La La O Tl La O La", "tags": "101000111111111001111000110001010101111100111011101011100000001001110000112112112122122211111222121211211222112211112222212112211111212222212221111111111111111111", "positions_angstrom": [[6.616, 7.927, 11.543], [4.009, 0.845, 6.012], [4.629, 9.844, 15.393], [4.506, 9.771, 6.126], [3.148, 3.468, 6.479], [2.521, 4.906, 7.075], [3.747, 5.171, 10.008], [8.354, 3.039, 9.318], [8.952, 4.464, 14.801], [10.421, 5.927, 10.623], [9.03, 9.712, 14.352], [5.723, 9.708, 18.767], [2.451, 5.63, 10.829], [8.859, 6.378, 12.619], [0.421, 5.655, 17.553], [4.399, 2.02, 8.372], [7.486, 9.611, 6.318], [5.15, 2.512, 9.716], [5.212, 9.658, 12.723], [6.678, 2.994, 9.337], [7.633, 10.427, 12.18], [7.993, 0.663, 6.177], [10.472, 0.589, 6.561], [8.596, 8.468, 5.904], [6.377, 9.543, 11.607], [7.696, 6.036, 10.327], [9.773, 7.464, 6.46], [3.448, 8.718, 5.415], [9.188, 4.302, 8.589], [4.608, 2.488, 12.506], [3.411, 1.947, 7.074], [9.039, 6.707, 11.062], [0.634, 7.739, 5.57], [2.238, 3.697, 13.897], [2.069, 1.305, 7.732], [8.742, 2.54, 16.78], [1.234, 7.295, 12.541], [3.98, 5.383, 15.764], [1.298, 6.735, 11.058], [8.84, 3.027, 10.835], [2.666, 6.396, 6.367], [0.243, 10.16, 8.957], [9.327, 8.249, 10.472], [4.135, 3.653, 10.241], [0.704, 4.033, 13.453], [9.349, 5.873, 6.387], [5.94, 9.864, 10.06], [5.195, 0.032, 14.087], [1.4, 7.987, 9.994], [8.902, 1.745, 8.455], [5.804, 3.503, 12.767], [9.834, 4.478, 7.1], [5.006, 5.867, 10.776], [8.144, 0.371, 13.712], [3.099, 3.155, 12.616], [1.863, 9.152, 7.256], [10.144, 7.732, 8.036], [6.03, 9.548, 5.545], [9.42, 3.087, 6.295], [0.948, 4.583, 7.249], [9.185, 1.55, 6.855], [3.348, 5.159, 8.433], [6.256, 6.801, 10.44], [7.209, 9.273, 7.881], [2.166, 7.961, 6.141], [8.356, 10.148, 17.171], [0.012, 8.575, 9.365], [6.722, 0.522, 14.541], [1.078, 0.036, 7.617], [4.611, 9.432, 7.724], [5.838, 8.989, 8.679], [5.655, 7.423, 9.067], [8.594, 7.238, 15.714], [0.484, 1.276, 16.441], [1.625, 4.277, 24.532], [0.846, 8.898, 15.164], [0.387, 7.594, 20.861], [4.064, 0.768, 24.582], [2.187, 2.489, 17.176], [8.157, 7.102, 20.164], [1.66, 2.531, 22.576], [3.622, 4.208, 16.948], [1.624, 0.777, 24.529], [6.877, 7.772, 24.533], [6.201, 5.55, 18.492], [5.502, 4.271, 23.059], [0.254, 4.274, 23.057], [8.17, 6.02, 24.157], [2.997, 3.12, 19.245], [4.589, 4.221, 18.773], [4.014, 5.807, 19.886], [6.408, 6.072, 20.39], [9.413, 5.449, 18.195], [4.067, 4.27, 24.583], [5.502, 0.77, 23.06], [9.315, 0.773, 24.585], [5.957, 2.708, 18.663], [1.662, 9.522, 22.575], [0.349, 0.723, 20.971], [9.318, 4.272, 24.582], [1.232, 5.854, 18.957], [8.266, 1.273, 19.604], [9.633, 2.525, 22.767], [5.539, 5.155, 15.454], [0.706, 4.335, 16.623], [8.168, 9.52, 24.158], [9.638, 9.525, 22.769], [4.385, 2.52, 22.769], [2.285, 6.365, 20.602], [5.668, 7.951, 20.897], [6.912, 6.023, 22.574], [9.636, 6.023, 22.763], [5.593, 4.158, 20.907], [10.097, 2.817, 15.316], [0.555, 4.318, 20.967], [9.619, 1.096, 18.015], [8.167, 2.522, 24.16], [4.387, 9.519, 22.767], [6.913, 9.517, 22.576], [6.876, 4.274, 24.53], [1.626, 7.771, 24.526], [9.556, 8.85, 16.146], [1.663, 6.019, 22.57], [1.302, 9.517, 20.212], [2.861, 0.581, 20.578], [4.387, 6.02, 22.766], [0.251, 0.776, 23.059], [0.004, 9.742, 18.655], [5.769, 0.744, 20.943], [2.814, 9.33, 18.795], [4.316, 9.65, 20.213], [6.958, 2.569, 20.423], [9.318, 7.77, 24.579], [8.952, 1.803, 13.798], [0.254, 7.771, 23.054], [5.505, 7.769, 23.06], [2.918, 6.019, 24.155], [2.917, 2.522, 24.158], [4.067, 7.769, 24.583], [1.678, 2.274, 20.489], [2.918, 9.519, 24.157], [6.91, 2.52, 22.577], [6.874, 0.771, 24.53], [9.621, 5.664, 20.173], [5.9, 0.773, 17.121], [0.91, 2.94, 10.766], [2.957, 8.159, 20.872], [5.004, 1.638, 11.105], [3.581, 1.179, 17.178], [0.513, 7.032, 16.737], [2.731, 8.907, 16.555], [8.11, 4.39, 20.452], [2.942, 5.039, 14.503], [3.587, 6.834, 16.298], [1.974, 2.617, 15.07], [0.129, 6.315, 14.338], [7.944, 4.022, 12.728], [4.442, 1.4, 13.707], [0.994, 9.948, 13.074], [7.669, 9.46, 20.197], [0.72, 2.205, 18.735], [7.537, 5.294, 16.515]]}, "structure_after_r2SCAN": {"cell_angstrom": [10.5, 10.5, 30.0], "elements": "O O O Si O Si Si Si O O O O O O Si O Si Si O O O O O O Si O Si O O Si Si Si O Si O O O Si Si O O O O O O O O Si O O O Si O Si O O O O O O Si O Si O Si O Si O Si O Si O O O O O O O Hf O O O O O O Hf Hf Hf O Hf O Hf O O Hf O O O O O O O O O O Hf O O Hf O O O O Hf O Hf Hf O O O O Hf O Hf O O Hf O O O Hf Hf O O Hf Hf Hf Hf O Hf Hf O O Hf La Tl O O O O La O O O O La La O Tl La O La", "tags": "101000111111111001111000110001010101111100111011101011100000001001110000112112112122122211111222121211211222112211112222212112211111212222212221111111111111111111", "positions_angstrom": [[6.682, 7.801, 11.484], [4.009, 0.845, 6.012], [4.49, 9.517, 15.289], [4.506, 9.771, 6.126], [3.148, 3.468, 6.479], [2.521, 4.906, 7.075], [3.818, 5.139, 9.995], [8.329, 3.035, 9.321], [8.762, 4.352, 14.8], [10.56, 5.907, 10.566], [8.918, 9.665, 14.451], [5.4, 9.303, 18.668], [2.65, 5.792, 10.867], [8.844, 6.218, 12.498], [0.232, 5.346, 17.501], [4.399, 2.02, 8.372], [7.486, 9.611, 6.318], [5.096, 2.474, 9.747], [5.155, 9.419, 12.649], [6.643, 2.964, 9.389], [7.584, 10.289, 12.205], [7.993, 0.663, 6.177], [10.472, 0.589, 6.561], [8.596, 8.468, 5.904], [6.371, 9.396, 11.59], [7.827, 6.035, 10.115], [9.773, 7.464, 6.46], [3.448, 8.718, 5.415], [9.188, 4.302, 8.589], [4.438, 2.256, 12.502], [3.411, 1.947, 7.074], [9.126, 6.617, 10.972], [0.634, 7.739, 5.57], [2.022, 3.452, 13.848], [2.069, 1.305, 7.732], [8.488, 2.364, 16.767], [1.21, 7.269, 12.559], [3.818, 5.019, 15.729], [1.388, 6.779, 11.06], [8.809, 3.041, 10.836], [2.666, 6.396, 6.367], [0.243, 10.16, 8.957], [9.389, 8.2, 10.485], [4.033, 3.589, 10.256], [0.524, 3.873, 13.376], [9.349, 5.873, 6.387], [5.958, 9.817, 10.069], [5.039, -0.226, 14.012], [1.45, 8.024, 9.987], [8.902, 1.745, 8.455], [5.648, 3.225, 12.835], [9.834, 4.478, 7.1], [5.231, 5.646, 10.641], [7.99, 0.247, 13.751], [2.93, 2.93, 12.59], [1.863, 9.152, 7.256], [10.144, 7.732, 8.036], [6.03, 9.548, 5.545], [9.42, 3.087, 6.295], [0.948, 4.583, 7.249], [9.185, 1.55, 6.855], [3.348, 5.159, 8.433], [6.37, 6.718, 10.332], [7.209, 9.273, 7.881], [2.166, 7.961, 6.141], [8.014, 9.973, 17.126], [0.043, 8.573, 9.369], [6.522, 0.344, 14.508], [1.078, 0.036, 7.617], [4.611, 9.432, 7.724], [5.838, 8.989, 8.679], [5.655, 7.423, 9.067], [8.462, 7.161, 15.78], [0.148, 1.002, 16.334], [1.285, 3.883, 24.439], [0.691, 8.631, 15.157], [0.051, 7.217, 20.757], [3.724, 0.374, 24.489], [1.927, 2.105, 17.088], [7.826, 6.744, 20.063], [1.32, 2.136, 22.482], [3.438, 3.791, 16.843], [1.284, 0.383, 24.435], [6.536, 7.377, 24.44], [5.921, 5.147, 18.412], [5.161, 3.877, 22.966], [-0.087, 3.88, 22.964], [7.829, 5.626, 24.064], [2.694, 2.76, 19.176], [4.299, 3.84, 18.708], [3.761, 5.449, 19.826], [6.091, 5.698, 20.305], [9.199, 5.199, 18.104], [3.726, 3.876, 24.49], [5.161, 0.375, 22.967], [8.974, 0.379, 24.491], [5.627, 2.302, 18.61], [1.322, 9.128, 22.481], [0.014, 0.308, 20.851], [8.977, 3.878, 24.489], [1.027, 5.464, 18.909], [7.97, 0.942, 19.562], [9.292, 2.131, 22.674], [5.365, 4.823, 15.352], [0.505, 4.01, 16.602], [7.828, 9.126, 24.065], [9.298, 9.131, 22.676], [4.044, 2.126, 22.676], [2.03, 5.976, 20.542], [5.334, 7.575, 20.813], [6.571, 5.628, 22.48], [9.296, 5.628, 22.67], [5.271, 3.774, 20.826], [9.864, 2.658, 15.301], [0.201, 3.92, 20.878], [9.268, 0.9, 17.928], [7.826, 2.128, 24.066], [4.046, 9.125, 22.673], [6.572, 9.122, 22.482], [6.536, 3.88, 24.436], [1.286, 7.377, 24.433], [9.464, 8.728, 16.251], [1.322, 5.625, 22.477], [0.959, 9.119, 20.062], [2.524, 0.179, 20.477], [4.046, 5.626, 22.673], [-0.09, 0.381, 22.966], [-0.306, 9.34, 18.402], [5.447, 0.344, 20.853], [2.492, 8.922, 18.705], [3.992, 9.256, 20.117], [6.644, 2.21, 20.351], [8.978, 7.376, 24.486], [8.71, 1.718, 13.787], [-0.087, 7.377, 22.961], [5.164, 7.375, 22.966], [2.577, 5.625, 24.062], [2.576, 2.127, 24.065], [3.726, 7.375, 24.49], [1.373, 1.875, 20.4], [2.577, 9.124, 24.064], [6.57, 2.126, 22.483], [6.533, 0.376, 24.436], [9.312, 5.314, 20.094], [5.681, 0.42, 17.055], [0.858, 3.078, 10.666], [2.616, 7.789, 20.792], [4.871, 1.515, 11.06], [3.252, 0.746, 17.083], [0.418, 6.704, 16.678], [2.624, 8.53, 16.473], [7.792, 4.033, 20.355], [2.744, 4.77, 14.487], [3.488, 6.444, 16.363], [1.703, 2.342, 14.984], [0.023, 6.193, 14.292], [7.762, 3.9, 12.731], [4.205, 1.09, 13.621], [0.808, 9.92, 13.162], [7.323, 9.107, 20.113], [0.456, 1.818, 18.649], [7.296, 5.255, 16.463]]}, "run_times": ["melt and quench of 2 cells with the learned potential PET-MAD, 64 runs (162 atoms): 4,202 to 8,250 s each on 4 vCPUs (AMD EPYC).", "r²SCAN relaxation, 127 runs (162 atoms): 141 to 1,299 s each on 16 vCPUs (AMD EPYC, Intel Xeon).", "HSE06 single point, 4 runs (162 atoms): 503 to 770 s each on 16 vCPUs (AMD EPYC, Intel Xeon)."]}